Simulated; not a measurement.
{"material": "Ta₂B on AlN(000-1)", "family": "contacts to nitride semiconductors", "design": {"semiconductor": "AlN", "face": "(000-1)", "contact": "Ta2B"}, "name": "Ta₂B on AlN(000-1)", "semiconductor": "AlN", "semiconductor_face": "(000-1)", "contact": "Ta2B", "contact_structure": "relaxed from COD 1511330", "contact_space_group": "I4/mcm", "spin": "none, so any magnetic order is left out", "terminating_element": null, "segregated_element": null, "method": "Periodic cells of alternating semiconductor and contact, each with two interfaces and its own orientation of the contact, which takes the strain. The learned potential PET-MAD chose each cell's endings and arrangement. Our DFT code then relaxed all but the semiconductor's middle in r²SCAN (PAW, 480 eV). A barrier joins r²SCAN's Fermi level to the bulk's HSE06 band edges through the electrostatic potential in that middle, with spin–orbit coupling in the valence edge. It is the named face's, and the interface energy is the mean of that face's and the opposite one's. The interface energy is against the bulk semiconductor and the strained contact, whose strain energy is the learned potential's, at the chemical potentials given, which are in the middle of any range that is left free, and against the pure element for any added atoms. That with no reservoir has each cell at the potentials that favour it least, of those that the two crystals allow. A relaxation has settled once its forces are under 0.12 eV/Å and the next step promises under 0.03 eV, or once they are under 0.35 eV/Å and two steps have gained under 0.03 eV.", "check_against_measurements": {"summary": "This method failed its comparison with measurements on such contacts. Against published electron barriers of 13 contacts on GaN and AlN, it was 1.16 eV off (root mean square), though studies of n-type and p-type layers differ by more than that among themselves. Within one study, the difference between two contacts was 1.00 eV off, which is worse than the 0.42 eV of predicting none. AlGaN₂, BN, most compounds and interface energies are unchecked. That comparison came before the search was made to favour stoichiometric faces, and a rerun of most of its cases was still worse than predicting none. The calculated gaps of GaN and AlN are 3.15 and 5.61 eV, against a measured 3.43 (Liu et al., MRS Proceedings) and 6.02 (Physical Review B 82, 075208, 2010). So these values are this method's, and aren't known to be a real contact's.", "properties": {}}, "notes": ["on this polar face the barrier is rough, as the potential's slope in the semiconductor's middle is followed in a straight line to the face", "every interface is clean and at 0 K; the search lets the outer 3 to 4 Å of each crystal mix, which for a reactive metal can take up most or all of the contact, as that may be only 11 Å thick", "the search is short and can miss the lowest arrangement, and the barriers have no image lowering or band bending", "the k-mesh is shifted to leave out the zone's centre, so states at a band's very edge aren't sampled; a negative barrier means that the Fermi level lies in the band, and its size is rough", "VASP supplied the band edges' small steps from the k-mesh to the true extrema, and the spin–orbit shift", "in choosing the cells, any more or less N than a stoichiometric face has was priced at whichever end of the semiconductor's range of chemical potentials favours it least", "the search could add or remove outer atoms, so the element that meets the contact needn't be the one that usually ends this face"], "electron_barrier_eV": 1.83, "hole_barrier_eV": 3.78, "hse06_band_gap_eV": 5.61, "interface_energy_J_per_m2": 3.1, "interface_energy_with_no_reservoir_J_per_m2": 3.26, "values_are": "means over the cells", "cells_without_a_result": 0, "barrier_standard_error_eV": 0.19, "barrier_standard_error_is": "from the 0.27 eV by which such a contact's cells usually scatter", "chemical_potentials_against_the_elements_eV": {"Al": -1.63, "N": -1.63, "Ta": -0.44, "B": -0.88}, "cells": [{"contact_face": "(110)", "contact_strains_percent": [0.4, -2.5], "area_angstrom2": 58.5, "formula": "Al63B19N63Ta41", "electron_barrier_eV": 1.87, "hole_barrier_eV": 3.74, "interface_energy_J_per_m2": 3.05, "rough_electron_barrier_at_the_opposite_face_eV": 2.2, "k_mesh": [4, 4, 1], "largest_force_eV_per_angstrom": 0.109, "relaxation_settled": true, "thickest_mixed_layer_angstrom": 0.0, "contact_atoms": 60, "contact_atoms_over_3.6_angstrom_from_the_semiconductors": 42, "structure_from_the_learned_potential": {"lattice_angstrom": [[6.212, 5.38, 0.0], [-7.765, 2.69, 0.0], [6.456, 1.335, 36.84]], "species": ["Ta", "Ta", "Ta", "B", "B", "B", "B", "B", "B", "Ta", "Ta", "Ta", "B", "Ta", "Ta", "Ta", "Ta", "Ta", "Al", "Al", "Al", "Al", "Al", "Al", "Al", "N", "N", "N", "N", "N", "N", "N", "Al", "Al", "Al", "Al", "Al", "Al", "Al", "N", "N", "N", "N", "N", "N", "N", "Al", "Al", "Al", "Al", "Al", "Al", "Al", "N", "N", "N", "N", "N", "N", "N", "Al", "Al", "Al", "Al", "Al", "Al", "Al", "N", "N", "N", "N", "N", "N", "N", "Al", "Al", "Al", "Al", "Al", "Al", "Al", "N", "N", "N", "N", "N", "N", "N", "Al", "Al", "Al", "Al", "Al", "Al", "Al", "N", "N", "N", "N", "N", "N", "N", "Al", "Al", "Al", "Al", "Al", "Al", "Al", "N", "N", "N", "N", "N", "N", "N", "Al", "Al", "Al", "Al", "Al", "Al", "Al", "N", "N", "N", "N", "N", "N", "N", "Al", "Al", "Al", "Al", "Al", "Al", "Al", "N", "N", "N", "N", "N", "N", "N", "Ta", "Ta", "Ta", "Ta", "Ta", "Ta", "Ta", "Ta", "Ta", "B", "B", "B", "B", "B", "B", "Ta", "Ta", "Ta", "Ta", "Ta", "Ta", "Ta", "Ta", "Ta", "Ta", "Ta", "Ta", "B", "B", "B", "B", "B", "B", "Ta", "Ta", "Ta", "Ta", "Ta", "Ta", "Ta", "Ta", "Ta"], "cartesian_positions_angstrom": [[0.262, 3.139, -15.112], [-2.808, 6.698, -15.051], [-4.353, 2.223, -15.048], [-6.004, 3.931, -14.44], [2.611, 3.705, -14.44], [-0.46, 7.358, -14.382], [3.281, 5.597, -14.376], [-1.389, 4.731, -14.372], [-2.007, 2.903, -14.367], [-0.577, 0.928, -13.553], [0.976, 5.386, -13.555], [-3.719, 4.508, -13.541], [1.61, 2.678, -13.059], [-3.132, 1.794, -12.518], [-1.549, 6.267, -12.477], [-0.784, 3.527, -12.432], [-5.772, 2.873, -12.398], [3.506, 4.325, -12.393], [1.559, 2.691, -10.564], [0.081, 5.448, -10.361], [6.113, 5.413, -10.349], [-3.083, 5.272, -10.341], [-1.691, 2.616, -10.107], [-4.519, 2.602, -10.075], [3.114, 5.544, -10.074], [-0.014, 3.567, -9.893], [-6.184, 3.581, -9.893], [3.105, 3.614, -9.892], [-1.553, 6.274, -9.779], [-1.497, 0.89, -9.464], [-3.113, 3.633, -9.463], [1.512, 6.234, -9.462], [-0.004, 3.583, -7.826], [-6.209, 3.586, -7.821], [3.105, 3.591, -7.82], [-1.552, 6.275, -7.798], [-1.526, 0.886, -7.619], [-3.102, 3.612, -7.617], [1.528, 6.26, -7.616], [1.553, 2.69, -7.277], [-3.117, 5.431, -7.182], [-7.712, 2.671, -7.18], [-0.041, 5.342, -7.18], [-4.682, 2.706, -7.154], [3.106, 5.352, -7.154], [-1.525, 2.702, -7.148], [-4.672, 2.7, -5.245], [-3.11, 5.404, -5.262], [-1.535, 2.696, -5.243], [-0.019, 5.362, -5.262], [0.025, -0.01, -5.261], [1.553, 2.69, -5.298], [3.105, 5.362, -5.245], [-6.214, 3.6, -4.687], [3.094, 3.577, -4.687], [-3.104, 3.595, -4.704], [-1.553, 6.275, -4.682], [-1.546, 0.888, -4.703], [0.014, 3.58, -4.685], [1.544, 6.273, -4.705], [-6.212, 3.586, -2.781], [3.106, 3.586, -2.781], [-3.106, 3.586, -2.781], [-1.553, 6.276, -2.781], [-1.553, 0.897, -2.781], [0.0, 3.586, -2.781], [1.553, 6.276, -2.781], [-4.659, 2.69, -2.193], [-3.106, 5.38, -2.193], [-1.553, 2.69, -2.193], [0.0, 5.38, -2.193], [0.0, 0.0, -2.193], [1.553, 2.69, -2.193], [3.106, 5.38, -2.193], [-4.659, 2.69, -0.294], [-3.106, 5.38, -0.294], [-1.553, 2.69, -0.294], [0.0, 5.38, -0.294], [0.0, 0.0, -0.294], [1.553, 2.69, -0.294], [3.106, 5.38, -0.294], [-6.212, 3.586, 0.294], [3.106, 3.586, 0.294], [-3.106, 3.586, 0.294], [-1.553, 6.276, 0.294], [-1.553, 0.897, 0.294], [0.0, 3.586, 0.294], [1.553, 6.276, 0.294], [-6.212, 3.586, 2.193], [3.106, 3.586, 2.193], [-3.106, 3.586, 2.193], [-1.553, 6.276, 2.193], [-1.553, 0.897, 2.193], [0.0, 3.586, 2.193], [1.553, 6.276, 2.193], [-4.659, 2.69, 2.781], [-3.106, 5.38, 2.781], [-1.553, 2.69, 2.781], [0.0, 5.38, 2.781], [0.0, 0.0, 2.781], [1.553, 2.69, 2.781], [3.106, 5.38, 2.781], [-4.665, 2.691, 4.671], [-3.105, 5.38, 4.668], [-1.548, 2.684, 4.666], [0.004, 5.374, 4.671], [0.005, 0.006, 4.665], [1.547, 2.69, 4.665], [3.111, 5.385, 4.671], [-6.218, 3.595, 5.307], [3.095, 3.587, 5.267], [-3.102, 3.577, 5.267], [-1.546, 6.285, 5.266], [-1.542, 0.897, 5.304], [-0.004, 3.576, 5.305], [1.553, 6.277, 5.282], [-1.539, 6.287, 7.134], [3.089, 3.593, 7.134], [-3.105, 3.57, 7.134], [1.552, 6.278, 7.16], [-1.53, 0.897, 7.193], [-0.01, 3.567, 7.194], [-6.223, 3.606, 7.197], [-3.106, 5.38, 7.678], [3.12, 5.382, 7.763], [-0.004, 5.366, 7.765], [-4.668, 2.702, 7.771], [-1.578, 2.686, 7.853], [-1.538, 8.049, 7.86], [1.563, 2.713, 7.861], [-3.104, 5.38, 9.494], [3.146, 5.39, 9.614], [-0.012, 5.341, 9.616], [-4.684, 2.72, 9.626], [-1.658, 2.71, 9.758], [1.622, 2.771, 9.769], [-1.521, 7.97, 9.768], [1.554, 6.275, 10.138], [-3.229, 3.677, 10.323], [3.25, 3.652, 10.325], [-1.566, 6.121, 10.327], [-0.048, 3.542, 10.363], [-1.497, 0.885, 10.364], [-6.231, 3.643, 10.368], [-0.039, 1.793, 12.09], [-3.118, 5.359, 12.162], [1.546, 6.269, 12.2], [4.114, 5.385, 12.305], [-0.514, 4.473, 12.307], [-5.241, 3.564, 12.321], [-2.661, 2.706, 13.419], [-1.127, 7.184, 13.434], [2.003, 3.588, 13.438], [-0.985, 1.124, 14.18], [-0.357, 2.901, 14.183], [4.29, 3.792, 14.209], [-4.085, 4.695, 14.21], [0.556, 5.592, 14.247], [-5.025, 2.019, 14.252], [1.324, 1.311, 14.872], [-1.783, 4.902, 14.884], [2.896, 5.798, 14.891], [3.33, 3.13, 16.323], [0.222, 6.72, 16.337], [-1.326, 2.237, 16.317], [5.41, 4.922, 16.181], [-3.907, 3.13, 16.183], [0.751, 4.023, 16.192], [2.757, 5.842, 17.641], [1.204, 1.364, 17.638], [-1.902, 4.94, 17.639], [4.452, 4.233, 18.319], [-4.862, 2.448, 18.316], [-0.209, 3.334, 18.324], [-1.129, 0.675, 18.318], [-4.234, 4.261, 18.321], [0.421, 5.149, 18.321], [-1.001, 7.144, 18.996], [-2.559, 2.661, 19.017], [2.1, 3.558, 19.018], [4.094, 5.38, 20.406], [-5.234, 3.584, 20.395], [-0.575, 4.488, 20.404], [-0.036, 1.79, 20.407], [-3.146, 5.374, 20.412], [1.52, 6.268, 20.366]]}, "structure_relaxed_in_r2scan": {"lattice_angstrom": [[6.212, 5.38, 0.0], [-7.765, 2.69, 0.0], [6.45, 1.325, 36.789]], "species": ["Ta", "Ta", "Ta", "B", "B", "B", "B", "B", "B", "Ta", "Ta", "Ta", "B", "Ta", "Ta", "Ta", "Ta", "Ta", "Al", "Al", "Al", "Al", "Al", "Al", "Al", "N", "N", "N", "N", "N", "N", "N", "Al", "Al", "Al", "Al", "Al", "Al", "Al", "N", "N", "N", "N", "N", "N", "N", "Al", "Al", "Al", "Al", "Al", "Al", "Al", "N", "N", "N", "N", "N", "N", "N", "Al", "Al", "Al", "Al", "Al", "Al", "Al", "N", "N", "N", "N", "N", "N", "N", "Al", "Al", "Al", "Al", "Al", "Al", "Al", "N", "N", "N", "N", "N", "N", "N", "Al", "Al", "Al", "Al", "Al", "Al", "Al", "N", "N", "N", "N", "N", "N", "N", "Al", "Al", "Al", "Al", "Al", "Al", "Al", "N", "N", "N", "N", "N", "N", "N", "Al", "Al", "Al", "Al", "Al", "Al", "Al", "N", "N", "N", "N", "N", "N", "N", "Al", "Al", "Al", "Al", "Al", "Al", "Al", "N", "N", "N", "N", "N", "N", "N", "Ta", "Ta", "Ta", "Ta", "Ta", "Ta", "Ta", "Ta", "Ta", "B", "B", "B", "B", "B", "B", "Ta", "Ta", "Ta", "Ta", "Ta", "Ta", "Ta", "Ta", "Ta", "Ta", "Ta", "Ta", "B", "B", "B", "B", "B", "B", "Ta", "Ta", "Ta", "Ta", "Ta", "Ta", "Ta", "Ta", "Ta"], "cartesian_positions_angstrom": [[0.248, 3.141, -15.089], [-2.824, 6.689, -15.007], [-4.366, 2.22, -15.007], [-5.98, 3.996, -14.424], [2.585, 3.64, -14.422], [-0.476, 7.276, -14.346], [3.305, 5.642, -14.355], [-1.368, 4.738, -14.337], [-2.003, 2.87, -14.327], [-0.58, 0.912, -13.544], [0.992, 5.379, -13.547], [-3.679, 4.483, -13.52], [1.609, 2.688, -13.092], [-3.162, 1.779, -12.476], [-1.556, 6.272, -12.455], [-0.757, 3.509, -12.407], [-5.783, 2.92, -12.378], [3.448, 4.289, -12.371], [1.553, 2.689, -10.545], [0.095, 5.458, -10.397], [6.1, 5.431, -10.391], [-3.082, 5.251, -10.393], [-1.724, 2.596, -10.14], [-4.494, 2.602, -10.1], [3.094, 5.575, -10.104], [-0.034, 3.56, -9.882], [-6.17, 3.571, -9.869], [3.106, 3.632, -9.886], [-1.557, 6.279, -9.784], [-1.5, 0.88, -9.455], [-3.112, 3.646, -9.444], [1.499, 6.24, -9.442], [-0.013, 3.583, -7.872], [-6.203, 3.581, -7.863], [3.11, 3.595, -7.868], [-1.554, 6.276, -7.845], [-1.523, 0.884, -7.633], [-3.105, 3.618, -7.625], [1.524, 6.257, -7.623], [1.552, 2.692, -7.278], [-3.116, 5.44, -7.17], [-7.707, 2.669, -7.173], [-0.05, 5.339, -7.17], [-4.683, 2.704, -7.135], [3.107, 5.35, -7.139], [-1.527, 2.702, -7.134], [-4.672, 2.703, -5.251], [-3.111, 5.41, -5.274], [-1.534, 2.694, -5.252], [-0.026, 5.36, -5.274], [0.028, -0.012, -5.276], [1.553, 2.69, -5.322], [3.103, 5.362, -5.253], [-6.214, 3.602, -4.676], [3.093, 3.578, -4.676], [-3.1, 3.598, -4.688], [-1.554, 6.276, -4.667], [-1.545, 0.886, -4.688], [0.015, 3.579, -4.674], [1.54, 6.274, -4.69], [-6.212, 3.586, -2.781], [3.106, 3.586, -2.781], [-3.106, 3.586, -2.781], [-1.553, 6.276, -2.781], [-1.553, 0.897, -2.781], [0.0, 3.586, -2.781], [1.553, 6.276, -2.781], [-4.659, 2.69, -2.193], [-3.106, 5.38, -2.193], [-1.553, 2.69, -2.193], [0.0, 5.38, -2.193], [0.0, 0.0, -2.193], [1.553, 2.69, -2.193], [3.106, 5.38, -2.193], [-4.659, 2.69, -0.294], [-3.106, 5.38, -0.294], [-1.553, 2.69, -0.294], [0.0, 5.38, -0.294], [0.0, 0.0, -0.294], [1.553, 2.69, -0.294], [3.106, 5.38, -0.294], [-6.212, 3.586, 0.294], [3.106, 3.586, 0.294], [-3.106, 3.586, 0.294], [-1.553, 6.276, 0.294], [-1.553, 0.897, 0.294], [0.0, 3.586, 0.294], [1.553, 6.276, 0.294], [-6.212, 3.586, 2.193], [3.106, 3.586, 2.193], [-3.106, 3.586, 2.193], [-1.553, 6.276, 2.193], [-1.553, 0.897, 2.193], [0.0, 3.586, 2.193], [1.553, 6.276, 2.193], [-4.659, 2.69, 2.781], [-3.106, 5.38, 2.781], [-1.553, 2.69, 2.781], [0.0, 5.38, 2.781], [0.0, 0.0, 2.781], [1.553, 2.69, 2.781], [3.106, 5.38, 2.781], [-4.665, 2.69, 4.682], [-3.106, 5.38, 4.686], [-1.55, 2.683, 4.677], [0.004, 5.374, 4.682], [0.006, 0.006, 4.676], [1.547, 2.691, 4.676], [3.109, 5.386, 4.681], [-6.216, 3.596, 5.287], [3.094, 3.591, 5.254], [-3.103, 3.574, 5.255], [-1.544, 6.286, 5.253], [-1.543, 0.895, 5.285], [-0.004, 3.578, 5.285], [1.553, 6.277, 5.268], [-1.537, 6.289, 7.143], [3.088, 3.595, 7.146], [-3.104, 3.57, 7.147], [1.554, 6.277, 7.167], [-1.531, 0.9, 7.193], [-0.008, 3.565, 7.194], [-6.224, 3.606, 7.197], [-3.105, 5.383, 7.631], [3.12, 5.388, 7.739], [0.0, 5.363, 7.737], [-4.672, 2.697, 7.738], [-1.568, 2.685, 7.818], [-1.541, 8.058, 7.821], [1.558, 2.708, 7.829], [-3.103, 5.385, 9.475], [3.137, 5.386, 9.622], [-0.019, 5.351, 9.617], [-4.672, 2.716, 9.622], [-1.65, 2.716, 9.758], [1.624, 2.761, 9.773], [-1.53, 7.974, 9.761], [1.548, 6.274, 10.129], [-3.208, 3.686, 10.227], [3.246, 3.638, 10.252], [-1.58, 6.139, 10.245], [-0.038, 3.554, 10.344], [-1.51, 0.887, 10.347], [-6.223, 3.628, 10.341], [-0.042, 1.79, 12.142], [-3.139, 5.356, 12.18], [1.541, 6.257, 12.213], [4.128, 5.382, 12.311], [-0.545, 4.448, 12.307], [-5.254, 3.58, 12.311], [-2.666, 2.694, 13.478], [-1.108, 7.158, 13.475], [2.009, 3.575, 13.482], [-1.003, 1.059, 14.206], [-0.348, 2.947, 14.216], [4.302, 3.822, 14.235], [-4.113, 4.631, 14.233], [0.533, 5.517, 14.252], [-5.01, 2.068, 14.262], [1.302, 1.303, 14.903], [-1.804, 4.904, 14.922], [2.866, 5.794, 14.919], [3.334, 3.111, 16.32], [0.228, 6.696, 16.325], [-1.326, 2.218, 16.314], [5.403, 4.911, 16.213], [-3.913, 3.119, 16.225], [0.748, 4.007, 16.228], [2.777, 5.812, 17.656], [1.224, 1.339, 17.652], [-1.881, 4.91, 17.658], [4.422, 4.143, 18.326], [-4.889, 2.364, 18.317], [-0.239, 3.249, 18.331], [-1.109, 0.731, 18.331], [-4.216, 4.317, 18.331], [0.437, 5.195, 18.324], [-1.022, 7.128, 18.99], [-2.587, 2.651, 19.021], [2.067, 3.546, 19.025], [4.099, 5.353, 20.396], [-5.218, 3.549, 20.378], [-0.568, 4.46, 20.385], [-0.043, 1.77, 20.407], [-3.153, 5.352, 20.413], [1.52, 6.24, 20.354]]}}, {"contact_face": "(110)", "contact_strains_percent": [-1.4, -4.2], "area_angstrom2": 75.2, "formula": "Al81B26N81Ta55", "electron_barrier_eV": 1.79, "hole_barrier_eV": 3.82, "interface_energy_J_per_m2": 3.15, "rough_electron_barrier_at_the_opposite_face_eV": 2.43, "k_mesh": [4, 4, 1], "largest_force_eV_per_angstrom": 0.055, "relaxation_settled": true, "thickest_mixed_layer_angstrom": 0.0, "contact_atoms": 81, "contact_atoms_over_3.6_angstrom_from_the_semiconductors": 62, "structure_from_the_learned_potential": {"lattice_angstrom": [[9.318, 0.0, 0.0], [4.659, 8.069, 0.0], [5.428, 1.778, 37.217]], "species": ["Ta", "Ta", "Ta", "Ta", "B", "B", "B", "B", "B", "B", "B", "B", "Ta", "Ta", "Ta", "Ta", "B", "Ta", "Ta", "Ta", "Ta", "Ta", "Ta", "Ta", "Al", "Al", "Al", "Al", "Al", "Al", "Al", "Al", "Al", "N", "N", "N", "N", "N", "N", "N", "N", "N", "Al", "Al", "Al", "Al", "Al", "Al", "Al", "Al", "Al", "N", "N", "N", "N", "N", "N", "N", "N", "N", "Al", "Al", "Al", "Al", "Al", "Al", "Al", "Al", "Al", "N", "N", "N", "N", "N", "N", "N", "N", "N", "Al", "Al", "Al", "Al", "Al", "Al", "Al", "Al", "Al", "N", "N", "N", "N", "N", "N", "N", "N", "N", "Al", "Al", "Al", "Al", "Al", "Al", "Al", "Al", "Al", "N", "N", "N", "N", "N", "N", "N", "N", "N", "Al", "Al", "Al", "Al", "Al", "Al", "Al", "Al", "Al", "N", "N", "N", "N", "N", "N", "N", "N", "N", "Al", "Al", "Al", "Al", "Al", "Al", "Al", "Al", "Al", "N", "N", "N", "N", "N", "N", "N", "N", "N", "Al", "Al", "Al", "Al", "Al", "Al", "Al", "Al", "Al", "N", "N", "N", "N", "N", "N", "N", "N", "N", "Al", "Al", "Al", "Al", "Al", "Al", "Al", "Al", "Al", "N", "N", "N", "N", "N", "N", "N", "N", "N", "B", "Ta", "Ta", "Ta", "Ta", "Ta", "Ta", "Ta", "Ta", "Ta", "Ta", "Ta", "Ta", "B", "B", "B", "B", "B", "B", "B", "B", "Ta", "Ta", "Ta", "Ta", "Ta", "Ta", "Ta", "Ta", "Ta", "Ta", "Ta", "Ta", "Ta", "Ta", "Ta", "Ta", "B", "B", "B", "B", "B", "B", "B", "B", "Ta", "Ta", "Ta", "Ta", "Ta", "Ta", "Ta", "Ta", "Ta", "Ta", "Ta", "Ta"], "cartesian_positions_angstrom": [[7.775, 0.449, -15.393], [10.087, 4.413, -15.226], [5.461, 4.412, -15.224], [3.116, 0.366, -15.216], [4.457, 6.512, -14.713], [11.089, 6.512, -14.715], [4.079, 2.466, -14.554], [2.148, 2.466, -14.554], [6.838, 2.451, -14.53], [8.709, 2.453, -14.531], [6.334, 6.51, -14.548], [9.21, 6.508, -14.549], [5.478, 0.509, -13.782], [0.755, 0.513, -13.782], [3.115, 4.582, -13.774], [7.775, 4.484, -13.641], [12.431, 7.074, -13.602], [10.045, 3.204, -12.612], [7.775, 7.069, -12.612], [5.506, 3.202, -12.612], [7.773, 1.336, -12.596], [3.115, 1.759, -12.542], [5.06, 6.069, -12.532], [10.486, 6.067, -12.533], [6.099, 0.067, -10.439], [0.116, 0.067, -10.437], [3.107, 5.247, -10.424], [7.765, 2.766, -10.304], [9.236, 5.34, -10.268], [6.297, 5.338, -10.263], [1.632, 2.648, -10.098], [4.587, 2.65, -10.099], [3.108, 0.073, -10.097], [7.766, 0.893, -9.902], [4.661, 6.277, -9.897], [10.871, 6.277, -9.893], [6.205, 3.575, -9.639], [9.327, 3.575, -9.644], [7.766, 6.288, -9.61], [1.526, 0.88, -9.515], [4.689, 0.881, -9.514], [3.108, 3.621, -9.503], [7.765, 0.89, -7.837], [4.652, 6.281, -7.831], [10.877, 6.281, -7.831], [9.322, 3.581, -7.724], [6.209, 3.581, -7.72], [7.765, 6.282, -7.706], [1.54, 0.889, -7.657], [4.674, 0.889, -7.656], [3.107, 3.604, -7.648], [10.906, 8.05, -7.209], [13.943, 8.05, -7.21], [12.424, 5.421, -7.206], [7.766, 2.667, -7.206], [6.191, 5.388, -7.203], [9.339, 5.387, -7.203], [4.668, 2.693, -7.131], [10.863, 2.694, -7.133], [7.766, 8.063, -7.13], [-0.016, -0.009, -5.276], [10.865, 2.693, -5.236], [12.424, 5.4, -5.274], [7.766, 8.064, -5.234], [4.666, 2.692, -5.235], [6.203, 5.383, -5.268], [10.889, 8.06, -5.275], [7.766, 2.68, -5.27], [9.328, 5.383, -5.269], [7.765, 0.894, -4.69], [9.309, 3.59, -4.692], [10.872, 6.277, -4.69], [1.542, 0.89, -4.692], [3.106, 3.598, -4.694], [4.658, 6.277, -4.69], [4.67, 0.89, -4.692], [6.221, 3.59, -4.692], [7.765, 6.265, -4.695], [7.765, 0.897, -2.781], [9.318, 3.586, -2.781], [10.871, 6.276, -2.781], [1.553, 0.897, -2.781], [3.106, 3.586, -2.781], [4.659, 6.276, -2.781], [4.659, 0.897, -2.781], [6.212, 3.586, -2.781], [7.765, 6.276, -2.781], [0.0, 0.0, -2.193], [10.871, 2.69, -2.193], [12.424, 5.38, -2.193], [7.765, 8.069, -2.193], [4.659, 2.69, -2.193], [6.212, 5.38, -2.193], [10.871, 8.069, -2.193], [7.765, 2.69, -2.193], [9.318, 5.38, -2.193], [0.0, 0.0, -0.294], [10.871, 2.69, -0.294], [12.424, 5.38, -0.294], [7.765, 8.069, -0.294], [4.659, 2.69, -0.294], [6.212, 5.38, -0.294], [10.871, 8.069, -0.294], [7.765, 2.69, -0.294], [9.318, 5.38, -0.294], [7.765, 0.897, 0.294], [9.318, 3.586, 0.294], [10.871, 6.276, 0.294], [1.553, 0.897, 0.294], [3.106, 3.586, 0.294], [4.659, 6.276, 0.294], [4.659, 0.897, 0.294], [6.212, 3.586, 0.294], [7.765, 6.276, 0.294], [7.765, 0.897, 2.193], [9.318, 3.586, 2.193], [10.871, 6.276, 2.193], [1.553, 0.897, 2.193], [3.106, 3.586, 2.193], [4.659, 6.276, 2.193], [4.659, 0.897, 2.193], [6.212, 3.586, 2.193], [7.765, 6.276, 2.193], [0.0, 0.0, 2.781], [10.871, 2.69, 2.781], [12.424, 5.38, 2.781], [7.765, 8.069, 2.781], [4.659, 2.69, 2.781], [6.212, 5.38, 2.781], [10.871, 8.069, 2.781], [7.765, 2.69, 2.781], [9.318, 5.38, 2.781], [0.005, 0.002, 4.67], [10.872, 2.686, 4.67], [12.431, 5.376, 4.667], [7.762, 8.071, 4.67], [4.668, 2.695, 4.672], [6.212, 5.37, 4.673], [10.872, 8.077, 4.668], [7.757, 2.695, 4.672], [9.312, 5.376, 4.668], [7.771, 0.906, 5.278], [9.312, 3.576, 5.278], [10.871, 6.276, 5.245], [1.553, 0.896, 5.296], [3.112, 3.576, 5.278], [4.67, 6.276, 5.28], [4.653, 0.906, 5.278], [6.212, 3.586, 5.352], [7.753, 6.276, 5.28], [10.87, 6.277, 7.105], [9.304, 3.571, 7.154], [3.118, 3.571, 7.154], [7.773, 0.916, 7.154], [7.743, 6.274, 7.156], [4.65, 0.916, 7.154], [4.68, 6.274, 7.157], [1.553, 0.896, 7.181], [6.212, 3.586, 7.274], [6.212, 0.012, 7.698], [9.308, 5.374, 7.701], [3.115, 5.374, 7.703], [10.87, 2.703, 7.782], [7.776, 8.063, 7.787], [13.966, 8.063, 7.787], [4.639, 2.679, 7.89], [7.785, 2.678, 7.89], [6.212, 5.4, 7.895], [9.316, 5.378, 9.531], [6.212, 0.004, 9.529], [3.107, 5.379, 9.533], [10.872, 2.731, 9.643], [7.8, 8.051, 9.649], [13.943, 8.05, 9.65], [4.601, 2.655, 9.815], [7.825, 2.654, 9.815], [6.213, 5.442, 9.822], [10.869, 6.279, 10.002], [1.554, 0.9, 10.165], [6.214, 3.576, 10.323], [7.868, 6.274, 10.365], [4.556, 6.273, 10.367], [9.37, 3.678, 10.367], [3.054, 3.678, 10.368], [4.713, 0.805, 10.369], [7.711, 0.803, 10.37], [10.865, 6.285, 11.456], [1.552, 0.888, 12.224], [3.9, 4.905, 12.262], [8.528, 4.907, 12.263], [6.214, 0.886, 12.261], [8.551, 7.578, 12.35], [10.872, 3.594, 12.353], [13.19, 7.578, 12.351], [6.213, 3.565, 12.372], [3.885, 2.173, 13.53], [8.54, 2.173, 13.532], [6.212, 6.201, 13.533], [10.874, 6.18, 13.62], [2.521, 0.201, 14.307], [5.259, 0.202, 14.314], [7.171, 0.203, 14.316], [0.579, 0.202, 14.311], [2.935, 4.234, 14.326], [9.49, 4.233, 14.327], [4.828, 4.24, 14.333], [7.597, 4.24, 14.335], [1.552, 2.29, 14.994], [8.519, 6.327, 15.01], [3.905, 6.327, 15.016], [6.211, 2.271, 15.02], [6.211, 7.598, 16.436], [3.884, 3.562, 16.45], [10.874, 7.595, 16.456], [8.542, 3.56, 16.457], [8.544, 0.887, 16.344], [10.871, 4.925, 16.359], [3.881, 0.888, 16.324], [6.213, 4.919, 16.338], [3.885, 6.194, 17.794], [1.543, 2.165, 17.776], [8.541, 6.194, 17.783], [6.225, 2.163, 17.784], [0.167, 0.203, 18.491], [2.5, 4.246, 18.489], [4.832, 0.207, 18.462], [7.16, 4.245, 18.488], [7.606, 0.202, 18.494], [9.925, 4.244, 18.49], [2.932, 0.208, 18.461], [5.268, 4.246, 18.487], [8.544, 2.291, 19.199], [10.873, 6.328, 19.194], [3.882, 2.292, 19.141], [6.212, 6.328, 19.19], [13.202, 7.601, 20.669], [10.867, 3.574, 20.631], [8.542, 7.591, 20.579], [6.22, 3.574, 20.629], [6.22, 0.898, 20.486], [8.542, 4.924, 20.526], [1.546, 0.898, 20.484], [3.884, 4.935, 20.551]]}, "structure_relaxed_in_r2scan": {"lattice_angstrom": [[9.318, 0.0, 0.0], [4.659, 8.069, 0.0], [5.415, 1.747, 37.212]], "species": ["Ta", "Ta", "Ta", "Ta", "B", "B", "B", "B", "B", "B", "B", "B", "Ta", "Ta", "Ta", "Ta", "B", "Ta", "Ta", "Ta", "Ta", "Ta", "Ta", "Ta", "Al", "Al", "Al", "Al", "Al", "Al", "Al", "Al", "Al", "N", "N", "N", "N", "N", "N", "N", "N", "N", "Al", "Al", "Al", "Al", "Al", "Al", "Al", "Al", "Al", "N", "N", "N", "N", "N", "N", "N", "N", "N", "Al", "Al", "Al", "Al", "Al", "Al", "Al", "Al", "Al", "N", "N", "N", "N", "N", "N", "N", "N", "N", "Al", "Al", "Al", "Al", "Al", "Al", "Al", "Al", "Al", "N", "N", "N", "N", "N", "N", "N", "N", "N", "Al", "Al", "Al", "Al", "Al", "Al", "Al", "Al", "Al", "N", "N", "N", "N", "N", "N", "N", "N", "N", "Al", "Al", "Al", "Al", "Al", "Al", "Al", "Al", "Al", "N", "N", "N", "N", "N", "N", "N", "N", "N", "Al", "Al", "Al", "Al", "Al", "Al", "Al", "Al", "Al", "N", "N", "N", "N", "N", "N", "N", "N", "N", "Al", "Al", "Al", "Al", "Al", "Al", "Al", "Al", "Al", "N", "N", "N", "N", "N", "N", "N", "N", "N", "Al", "Al", "Al", "Al", "Al", "Al", "Al", "Al", "Al", "N", "N", "N", "N", "N", "N", "N", "N", "N", "B", "Ta", "Ta", "Ta", "Ta", "Ta", "Ta", "Ta", "Ta", "Ta", "Ta", "Ta", "Ta", "B", "B", "B", "B", "B", "B", "B", "B", "Ta", "Ta", "Ta", "Ta", "Ta", "Ta", "Ta", "Ta", "Ta", "Ta", "Ta", "Ta", "Ta", "Ta", "Ta", "Ta", "B", "B", "B", "B", "B", "B", "B", "B", "Ta", "Ta", "Ta", "Ta", "Ta", "Ta", "Ta", "Ta", "Ta", "Ta", "Ta", "Ta"], "cartesian_positions_angstrom": [[7.768, 0.461, -15.39], [10.086, 4.446, -15.256], [5.444, 4.438, -15.26], [3.109, 0.394, -15.264], [4.418, 6.544, -14.71], [11.122, 6.542, -14.708], [4.095, 2.483, -14.579], [2.124, 2.487, -14.585], [6.816, 2.488, -14.564], [8.72, 2.489, -14.57], [6.351, 6.524, -14.57], [9.184, 6.527, -14.573], [5.476, 0.518, -13.791], [0.751, 0.529, -13.806], [3.108, 4.613, -13.784], [7.768, 4.539, -13.696], [12.42, 7.14, -13.526], [10.068, 3.212, -12.69], [7.768, 7.17, -12.697], [5.46, 3.225, -12.689], [7.769, 1.468, -12.624], [3.1, 1.801, -12.575], [5.099, 6.07, -12.545], [10.429, 6.055, -12.54], [6.076, 0.09, -10.491], [0.133, 0.086, -10.473], [3.115, 5.207, -10.484], [7.766, 2.781, -10.285], [9.227, 5.329, -10.28], [6.296, 5.329, -10.294], [1.596, 2.666, -10.147], [4.618, 2.663, -10.147], [3.106, 0.046, -10.144], [7.764, 0.893, -9.921], [4.651, 6.284, -9.934], [10.879, 6.277, -9.952], [6.219, 3.585, -9.6], [9.311, 3.586, -9.595], [7.762, 6.266, -9.588], [1.535, 0.89, -9.526], [4.679, 0.887, -9.527], [3.108, 3.602, -9.525], [7.765, 0.887, -7.883], [4.652, 6.281, -7.887], [10.88, 6.28, -7.889], [9.321, 3.583, -7.722], [6.209, 3.583, -7.726], [7.764, 6.278, -7.72], [1.542, 0.891, -7.687], [4.671, 0.89, -7.688], [3.107, 3.596, -7.686], [10.906, 8.047, -7.213], [13.942, 8.049, -7.211], [12.424, 5.419, -7.217], [7.764, 2.659, -7.182], [6.183, 5.393, -7.184], [9.346, 5.394, -7.186], [4.665, 2.691, -7.119], [10.866, 2.692, -7.118], [7.765, 8.064, -7.12], [-0.018, -0.012, -5.296], [10.867, 2.691, -5.243], [12.424, 5.401, -5.298], [7.765, 8.065, -5.244], [4.663, 2.691, -5.244], [6.198, 5.386, -5.277], [10.89, 8.057, -5.297], [7.765, 2.674, -5.276], [9.332, 5.386, -5.278], [7.765, 0.891, -4.678], [9.31, 3.591, -4.68], [10.875, 6.278, -4.678], [1.54, 0.888, -4.678], [3.106, 3.602, -4.68], [4.655, 6.278, -4.678], [4.672, 0.888, -4.679], [6.22, 3.59, -4.679], [7.765, 6.266, -4.681], [7.765, 0.897, -2.781], [9.318, 3.586, -2.781], [10.871, 6.276, -2.781], [1.553, 0.897, -2.781], [3.106, 3.586, -2.781], [4.659, 6.276, -2.781], [4.659, 0.897, -2.781], [6.212, 3.586, -2.781], [7.765, 6.276, -2.781], [0.0, 0.0, -2.193], [10.871, 2.69, -2.193], [12.424, 5.38, -2.193], [7.765, 8.069, -2.193], [4.659, 2.69, -2.193], [6.212, 5.38, -2.193], [10.871, 8.069, -2.193], [7.765, 2.69, -2.193], [9.318, 5.38, -2.193], [0.0, 0.0, -0.294], [10.871, 2.69, -0.294], [12.424, 5.38, -0.294], [7.765, 8.069, -0.294], [4.659, 2.69, -0.294], [6.212, 5.38, -0.294], [10.871, 8.069, -0.294], [7.765, 2.69, -0.294], [9.318, 5.38, -0.294], [7.765, 0.897, 0.294], [9.318, 3.586, 0.294], [10.871, 6.276, 0.294], [1.553, 0.897, 0.294], [3.106, 3.586, 0.294], [4.659, 6.276, 0.294], [4.659, 0.897, 0.294], [6.212, 3.586, 0.294], [7.765, 6.276, 0.294], [7.765, 0.897, 2.193], [9.318, 3.586, 2.193], [10.871, 6.276, 2.193], [1.553, 0.897, 2.193], [3.106, 3.586, 2.193], [4.659, 6.276, 2.193], [4.659, 0.897, 2.193], [6.212, 3.586, 2.193], [7.765, 6.276, 2.193], [0.0, 0.0, 2.781], [10.871, 2.69, 2.781], [12.424, 5.38, 2.781], [7.765, 8.069, 2.781], [4.659, 2.69, 2.781], [6.212, 5.38, 2.781], [10.871, 8.069, 2.781], [7.765, 2.69, 2.781], [9.318, 5.38, 2.781], [0.006, 0.003, 4.679], [10.872, 2.685, 4.679], [12.432, 5.377, 4.677], [7.761, 8.072, 4.68], [4.668, 2.695, 4.68], [6.213, 5.371, 4.682], [10.872, 8.078, 4.678], [7.758, 2.695, 4.681], [9.311, 5.377, 4.677], [7.773, 0.906, 5.268], [9.314, 3.579, 5.265], [10.872, 6.276, 5.232], [1.554, 0.897, 5.285], [3.113, 3.578, 5.265], [4.671, 6.277, 5.27], [4.654, 0.907, 5.267], [6.213, 3.587, 5.33], [7.755, 6.277, 5.269], [10.872, 6.277, 7.106], [9.306, 3.572, 7.158], [3.122, 3.571, 7.158], [7.778, 0.917, 7.163], [7.744, 6.274, 7.165], [4.651, 0.918, 7.161], [4.684, 6.275, 7.166], [1.554, 0.895, 7.192], [6.214, 3.588, 7.275], [6.213, 0.01, 7.669], [9.313, 5.376, 7.678], [3.114, 5.376, 7.675], [10.873, 2.705, 7.749], [7.778, 8.063, 7.759], [13.969, 8.063, 7.764], [4.644, 2.683, 7.855], [7.784, 2.683, 7.853], [6.214, 5.397, 7.863], [9.319, 5.379, 9.533], [6.216, 0.01, 9.521], [3.111, 5.379, 9.528], [10.874, 2.725, 9.634], [7.796, 8.056, 9.652], [13.951, 8.055, 9.661], [4.606, 2.655, 9.825], [7.823, 2.655, 9.822], [6.213, 5.439, 9.838], [10.875, 6.283, 10.0], [1.559, 0.907, 10.135], [6.216, 3.576, 10.314], [7.871, 6.275, 10.325], [4.557, 6.27, 10.325], [9.376, 3.675, 10.323], [3.053, 3.676, 10.324], [4.716, 0.808, 10.316], [7.713, 0.812, 10.312], [10.878, 6.301, 11.463], [1.558, 0.9, 12.214], [3.885, 4.89, 12.266], [8.523, 4.902, 12.272], [6.201, 0.859, 12.258], [8.554, 7.55, 12.359], [10.856, 3.607, 12.33], [13.179, 7.554, 12.37], [6.211, 3.546, 12.392], [3.875, 2.171, 13.557], [8.53, 2.171, 13.55], [6.206, 6.187, 13.553], [10.863, 6.196, 13.624], [2.544, 0.187, 14.308], [5.22, 0.208, 14.323], [7.186, 0.204, 14.327], [0.545, 0.194, 14.302], [2.887, 4.239, 14.331], [9.518, 4.236, 14.34], [4.837, 4.241, 14.337], [7.573, 4.241, 14.335], [1.546, 2.272, 15.001], [8.519, 6.312, 15.032], [3.889, 6.318, 15.033], [6.204, 2.277, 15.031], [6.2, 7.592, 16.421], [3.872, 3.561, 16.45], [10.866, 7.601, 16.44], [8.535, 3.557, 16.455], [8.535, 0.89, 16.352], [10.857, 4.918, 16.346], [3.865, 0.888, 16.334], [6.202, 4.92, 16.324], [3.868, 6.195, 17.785], [1.533, 2.164, 17.765], [8.53, 6.197, 17.777], [6.208, 2.163, 17.771], [0.181, 0.2, 18.483], [2.513, 4.243, 18.482], [4.847, 0.205, 18.458], [7.171, 4.242, 18.473], [7.569, 0.204, 18.482], [9.886, 4.243, 18.475], [2.885, 0.206, 18.447], [5.229, 4.245, 18.47], [8.53, 2.287, 19.184], [10.859, 6.32, 19.183], [3.87, 2.285, 19.132], [6.199, 6.318, 19.186], [13.19, 7.596, 20.656], [10.852, 3.563, 20.609], [8.524, 7.583, 20.551], [6.205, 3.566, 20.598], [6.2, 0.886, 20.473], [8.524, 4.909, 20.504], [1.532, 0.889, 20.474], [3.866, 4.926, 20.535]]}}], "notes_on_the_results": {"notes": ["the search could add or remove atoms at the chemical potentials given, as if from a reservoir, and the interface energy includes what that gained; had the two crystals been their only source, with pure elements left over, the same cells would give 3.26 J/m², or less if those elements reacted in turn"]}, "run_times": ["structure search with the learned potential PET-MAD, 2 runs (186 to 243 atoms): 624 to 817 s each on 16 vCPUs (Intel Xeon).", "r²SCAN relaxation in our DFT code, 2 runs (186 to 243 atoms): 260 to 330 s each on 16 vCPUs (AMD EPYC).", "r²SCAN single point in our DFT code (186 atoms): 605 s on 16 vCPUs (AMD EPYC).", "r²SCAN single point in our DFT code (243 atoms): 407 s on 16 vCPUs (AMD EPYC)."]}